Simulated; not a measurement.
{"formula": "Bi3MoO7", "space_group": "C2", "property": "piezoelectric response", "method": {"name": "r²SCAN+U (U = 2.7 eV on Mo), from the Berry phases and stresses of strained cells, the Born charges and the vibrations at Γ, at 0 K", "program": "dft", "known_error": "In our tests of r²SCAN on three crystals like wurtzite, d₃₃ was 2 to 20% from the measured one, and a soft crystal's coefficients, or those whose electrons' and atoms' parts largely cancel, can be much further off; none of those tests was on a magnet."}, "notes": ["The values leave out spin–orbit coupling.", "The remaining notes are on the crystal's structure and ground state.", "The gap in r²SCAN+U may be too narrow, but a U on Mo or W can also open a gap in a crystal that is really a metal.", "r²SCAN+U can choose the wrong magnetic order, or give one to a crystal that really has none.", "A U can give moments to a compound with one d electron that really has none, as it does the metal SrVO₃, and VO₂, whose ions really pair.", "With a U, an order of the d orbitals can distort a crystal far more than it really does."], "caution": "Some of these results are doubtful; see the notes after them.", "values": {"largest_longitudinal_e_C_per_m2": null, "largest_longitudinal_d_pC_per_N": null, "largest_shear_d_pC_per_N": null, "size_of_hydrostatic_d_pC_per_N": null, "largest_longitudinal_g_mV_m_per_N": null, "largest_thickness_coupling_k2_percent": null, "largest_shear_thickness_coupling_k2_percent": null, "largest_clamped_film_e31f_C_per_m2": null, "largest_harvesting_figure_GPa": null, "e_C_per_m2": null, "d_pC_per_N": null}, "structure": {"cell": {"a": 7.772, "b": 11.032, "c": 7.622, "beta": 90.99}, "sites": [["Bi", "4c", 0.0493, 0, 0.2486], ["Bi", "4c", 0.2315, 0.2634, 0.0232], ["Bi", "4c", 0.2387, 0.7425, 0.4916], ["Mo", "4c", 0.0058, 0.492, 0.2511], ["O", "2a", 0, 0.1528, 0], ["O", "2a", 0, 0.4195, 0], ["O", "2a", 0, 0.8916, 0], ["O", "2b", 0, 0.1604, 0.5], ["O", "2b", 0, 0.5274, 0.5], ["O", "2b", 0, 0.8765, 0.5], ["O", "4c", 0.1532, 0.6078, 0.1944], ["O", "4c", 0.1654, 0.354, 0.2905], ["O", "4c", 0.2035, 0.6088, 0.7796], ["O", "4c", 0.2082, 0.377, 0.7212]], "relaxed_in": "r²SCAN+U (U = 2.7 eV on Mo)", "starting_structure": "a calculated one from the Alexandria database"}, "ground_state": {"method": "r²SCAN+U", "program": "dft", "energy_above_hull_meV_per_atom": 31, "magnetic_order": "antiferromagnetic"}, "notes_on_the_results": {"notes": ["No reliable coefficients were found. A vibration at Γ is imaginary, at 67i cm⁻¹, so in r²SCAN+U the crystal would distort, unless zero-point motion or heat holds it. The response to a strain is given only at a minimum. That vibration's kinetic energy is 76% O and 23% Bi. Moving the atoms along the vibration at 67i cm⁻¹ would lower the space group to P1.", "The remaining notes are on the crystal's structure and ground state.", "The crystal's relaxation began in space group C222_1 with 22 atoms in the primitive cell, and didn't keep that symmetry.", "Started from a learned potential's guess instead, DFT relaxes the crystal into another form, with space group P1 and 14.87 Å³ per atom, which is 3 meV per atom lower."]}, "run_times": {"this_property": ["r²SCAN+U finite-difference Γ-point phonons with their ground state (44 atoms, 24 k-points, spin-polarised): 86 min on 16 vCPUs (Intel Xeon).", "r²SCAN+U single point with Berry-phase polarisation, 73 runs (44 atoms, 50 k-points, spin-polarised): 63 s to 4.5 min each on 16 vCPUs, summing to 3.2 h.", "HSE06 single point (44 atoms, 9 k-points, spin-polarised): 17 min on 16 vCPUs (Intel Xeon).", "HSE06 DFPT permittivity and Born charges with their ground state (44 atoms, 9 k-points, further k-points of its own for the field's response, spin-polarised): 38 min on 32 vCPUs (Intel Xeon).", "Together these used 99 vCPU-hours."]}}